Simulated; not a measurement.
{"material": "amorphous SiO₂/largely crystalline HfO₂ with an oxide layer of Cs, at 3.6×10¹⁴ cations/cm²", "family": "thinner and thicker dipole layers between amorphous silica and largely crystalline hafnia", "design": {"dopant": "Cs", "codopant": null, "share": 50, "cations": 4}, "added_cations_1e14_per_cm2": {"Cs": 3.63}, "method": "Learned potentials made this structure. NEP89 quenched the two films, and PET-MAD relaxed them, and then, with every mass set to 25 u, melted the middle of the stack at 5000 K, held it at 3200 K for 4.5 ps, cooled it to 1400 K in 9 ps and then to 100 K, and relaxed it. r²SCAN at 500 eV (PAW, Γ point, dipole correction) then relaxed it for up to 12 steps, towards 0.12 eV/Å. Atoms tagged 0 stayed where the potentials put them, and those tagged 2 moved as one body. The undoped stacks' and crystalline oxides' values were calculated beforehand in the DFT code, with the same PAW files. A threshold shift is the vacuum step of a blank, which is the same stack with a layer of HfO₂, less this stack's. The blank's layer has as many cations as this one. What HSE06 adds to the blank is taken from a blank with eight. No cell was tested for whether bonds still join the silica to the hafnia.", "check_against_measurements": "At this dose the method failed its check. With La, Al and Y, mean shifts from the blank were 0.165 V off, where predicting no shift gives 0.166, though the three came out in the measured order. From the stack with no layer, which wasn't the check's zero, they were 0.05 V off. The measured values were interpolated or scaled from other doses, and the other elements and quantities are unchecked at this one. No measured shift was compared for Cs.", "limits": "There is no silicon channel, gate metal or fixed charge, and the layer was put at the interface by hand. The potentials have no explicit long-range electrostatics. PET-MAD's energies favour large dipoles more than r²SCAN's do, so it probably exaggerates differences between layers. The slab's free faces can set its gap. The melt's height is fixed by an assumed volume for each oxide, which the added thickness mostly repeats.", "note": "This is one small glass. Its step scatters from glass to glass by 0.6 to 1.2 V, depending on the layer, so only the mean of many is a prediction. A state's shares are as the DFT code divides it among the atoms, and another division would give other shares.", "zero_of_the_shifts": "The blank only adds HfO₂ to HfO₂, which should shift nothing, yet its vacuum step lies 0.21 ± 0.05 V from that of the stack with no layer, for an unknown cause. So the zero of these shifts is unsure by about that much, and those from the blank were mostly more negative than the measured ones.", "threshold_shift_of_all_cells_V": {"mean": -1.535, "standard_error": 0.116, "cells": 126, "mean_from_the_stack_with_no_layer": -1.317}, "r2SCAN": {"vacuum_step_hafnia_less_silica_eV": 1.434, "slab_gap_eV": 2.251, "highest_filled_state_shares": {"O": 0.91, "Si": 0.0, "Hf": 0.06, "Cs": 0.03}, "lowest_empty_state_shares": {"O": 0.67, "Si": 0.31, "Hf": 0.0, "Cs": 0.02}, "threshold_shift_V": -2.881, "largest_force_left_eV_per_angstrom": 0.243, "dopants": {"Cs": {"effective_coordination_number": 4.22, "oxygen_bond_angstrom": 3.003, "share_of_its_oxygens_on_Si": 0.14, "share_of_its_oxygens_on_Hf": 0.86}}, "Si_O_Si_bridges": 48, "oxygens_on_one_Si": 0, "O_O_bonds": 0}, "structure_from_the_learned_potentials": {"cell_angstrom": [10.5, 10.5, 29.0], "elements": "O Si O O O O Si O O O Si O O Si O O Si Si Si O O Si O O O Si Si O Si O O O Si O O Si Si O O Si O Si O Si O O O O Si Si O O Si O O Si O O Si O O O O O O O Si O O O Si O O O Hf O O O O O Hf O O Hf O O Hf O O O Hf O O O Hf O O O Hf O Hf O O O O O O O O O O O Hf O O Hf Hf Hf O O Hf O O Hf Hf Hf Hf Hf Hf Hf O O O Hf Hf Hf O O O O O O Hf O Cs O Cs Cs Cs O", "tags": "010010001011001101110100101100110100100110001000000100100001011101101111112212221112112212212112212111222112122222112122222121222111111121111212111111", "positions_angstrom": [[7.891, 5.193, 6.553], [9.337, 1.787, 10.617], [6.822, 0.282, 8.283], [1.609, 0.13, 8.233], [1.859, 1.584, 10.53], [0.536, 1.276, 6.112], [8.693, 3.921, 7.217], [8.406, 7.182, 8.254], [3.459, 9.021, 12.178], [0.491, 7.145, 8.146], [8.828, 4.684, 10.319], [7.811, 1.704, 10.11], [2.058, 3.404, 5.603], [9.74, 7.282, 9.193], [9.682, 6.094, 10.349], [7.078, 8.951, 10.161], [4.563, 2.6, 8.492], [2.358, 7.98, 11.6], [3.296, 5.108, 11.698], [7.309, 4.999, 10.839], [5.439, 8.671, 7.986], [9.955, 9.347, 11.425], [3.94, 5.146, 5.464], [1.858, 6.798, 5.874], [3.056, 5.214, 10.094], [4.308, 0.776, 6.163], [6.037, 5.977, 11.146], [0.886, 8.674, 11.935], [6.03, 9.64, 9.136], [7.02, 7.79, 6.08], [5.994, 9.766, 12.406], [3.934, 1.1, 12.134], [7.302, 1.797, 8.549], [9.835, 8.734, 9.926], [4.41, 7.724, 5.718], [0.564, 7.515, 6.55], [7.089, 8.722, 11.767], [9.622, 7.086, 5.922], [4.414, 2.258, 5.414], [3.169, 2.235, 11.233], [9.83, 0.507, 11.552], [1.221, 1.483, 9.036], [6.127, 2.892, 8.589], [3.434, 6.524, 6.2], [4.903, 5.18, 12.01], [3.928, 3.719, 7.537], [5.436, 10.142, 5.806], [4.317, 1.161, 7.754], [8.194, 6.815, 6.674], [3.628, 3.622, 5.948], [8.135, 2.38, 7.265], [2.507, 6.455, 12.276], [0.884, 2.815, 6.532], [3.536, 6.479, 7.81], [10.136, 1.535, 9.249], [1.424, 10.497, 6.611], [8.848, 4.271, 8.778], [2.868, 0.084, 5.875], [5.616, 8.594, 6.369], [9.471, 3.37, 11.131], [0.703, 9.109, 6.293], [6.643, 7.19, 12.039], [2.841, 3.582, 12.125], [4.817, 10.16, 10.109], [10.112, 3.799, 6.444], [4.1, 2.662, 10.016], [3.654, 6.551, 9.378], [1.507, 2.741, 8.048], [5.232, 6.597, 9.869], [8.636, 8.866, 12.282], [4.549, 10.127, 11.717], [2.762, 7.772, 10.031], [2.698, 8.539, 19.257], [3.125, 0.835, 19.953], [10.028, 0.647, 22.056], [8.281, 10.031, 21.77], [8.097, 1.096, 17.725], [6.529, 9.709, 23.581], [8.279, 7.307, 21.577], [8.276, 2.058, 21.57], [9.827, 4.965, 17.741], [9.912, 4.824, 15.894], [10.369, 3.225, 18.703], [4.778, 8.562, 23.158], [1.284, 5.903, 17.928], [6.426, 9.344, 16.202], [1.277, 8.563, 23.162], [1.277, 4.785, 21.772], [4.77, 1.001, 17.844], [4.777, 10.032, 21.767], [8.277, 3.308, 23.156], [6.538, 3.494, 19.863], [8.278, 4.782, 21.77], [4.858, 7.023, 14.749], [8.512, 7.517, 19.442], [3.029, 2.016, 23.526], [3.032, 7.267, 23.534], [8.086, 3.762, 17.896], [6.528, 5.896, 22.061], [1.577, 0.838, 17.778], [4.883, 8.1, 16.254], [3.254, 9.248, 16.301], [4.776, 4.784, 21.771], [6.524, 7.268, 23.529], [6.527, 2.017, 23.524], [4.739, 6.408, 17.714], [2.635, 4.154, 16.183], [4.774, 7.309, 21.574], [10.222, 8.352, 18.882], [4.776, 2.058, 21.57], [10.024, 2.015, 23.529], [1.277, 10.033, 21.769], [3.027, 0.647, 22.055], [1.274, 7.311, 21.58], [4.958, 9.007, 18.41], [8.336, 2.203, 19.321], [8.279, 8.561, 23.16], [3.128, 4.779, 17.841], [3.026, 9.709, 23.582], [1.274, 2.06, 21.572], [4.776, 3.308, 23.156], [10.029, 9.708, 23.585], [10.025, 7.266, 23.538], [1.188, 7.198, 19.46], [10.027, 5.898, 22.064], [1.242, 1.93, 19.392], [1.276, 3.311, 23.158], [6.53, 0.645, 22.054], [3.026, 5.899, 22.063], [6.596, 10.32, 17.959], [8.15, 6.291, 17.875], [3.093, 6.067, 19.924], [6.495, 0.984, 19.867], [6.552, 4.891, 18.454], [4.573, 7.43, 19.516], [4.799, 2.306, 19.421], [6.527, 4.457, 23.584], [6.408, 6.33, 19.918], [7.406, 9.027, 19.162], [9.974, 1.014, 19.984], [2.857, 3.275, 19.188], [10.027, 4.456, 23.586], [3.153, 10.164, 18.096], [3.026, 4.457, 23.586], [4.218, 2.076, 15.192], [9.999, 5.992, 19.976], [1.439, 6.791, 15.098], [10.216, 1.845, 15.735], [7.455, 5.737, 14.667], [4.998, 3.773, 17.855]]}, "structure_after_r2SCAN": {"cell_angstrom": [10.5, 10.5, 29.0], "elements": "O Si O O O O Si O O O Si O O Si O O Si Si Si O O Si O O O Si Si O Si O O O Si O O Si Si O O Si O Si O Si O O O O Si Si O O Si O O Si O O Si O O O O O O O Si O O O Si O O O Hf O O O O O Hf O O Hf O O Hf O O O Hf O O O Hf O O O Hf O Hf O O O O O O O O O O O Hf O O Hf Hf Hf O O Hf O O Hf Hf Hf Hf Hf Hf Hf O O O Hf Hf Hf O O O O O O Hf O Cs O Cs Cs Cs O", "tags": "010010001011001101110100101100110100100110001000000100100001011101101111112212221112112212212112212111222112122222112122222121222111111121111212111111", "positions_angstrom": [[7.891, 5.193, 6.553], [9.342, 1.799, 10.617], [6.822, 0.282, 8.283], [1.609, 0.13, 8.233], [1.863, 1.587, 10.519], [0.536, 1.276, 6.112], [8.693, 3.921, 7.217], [8.406, 7.182, 8.254], [3.504, 8.99, 12.174], [0.491, 7.145, 8.146], [8.818, 4.689, 10.327], [7.819, 1.72, 10.096], [2.058, 3.404, 5.603], [9.74, 7.282, 9.193], [9.685, 6.093, 10.336], [7.081, 8.931, 10.138], [4.563, 2.6, 8.492], [2.362, 7.97, 11.623], [3.27, 5.118, 11.74], [7.3, 5.008, 10.821], [5.439, 8.671, 7.986], [9.97, 9.348, 11.411], [3.94, 5.146, 5.464], [1.858, 6.798, 5.874], [3.074, 5.202, 10.111], [4.308, 0.776, 6.163], [6.028, 5.973, 11.162], [0.908, 8.715, 11.895], [6.03, 9.64, 9.136], [7.02, 7.79, 6.08], [6.028, 9.783, 12.387], [3.937, 1.091, 12.123], [7.302, 1.797, 8.549], [9.831, 8.737, 9.904], [4.41, 7.724, 5.718], [0.564, 7.515, 6.55], [7.102, 8.719, 11.75], [9.622, 7.086, 5.922], [4.414, 2.258, 5.414], [3.173, 2.235, 11.245], [9.819, 0.503, 11.515], [1.221, 1.483, 9.036], [6.127, 2.892, 8.589], [3.434, 6.524, 6.2], [4.885, 5.212, 12.034], [3.928, 3.719, 7.537], [5.436, 10.142, 5.806], [4.317, 1.161, 7.754], [8.194, 6.815, 6.674], [3.628, 3.622, 5.948], [8.135, 2.38, 7.265], [2.446, 6.451, 12.256], [0.884, 2.815, 6.532], [3.536, 6.479, 7.81], [10.134, 1.552, 9.235], [1.424, 10.497, 6.611], [8.848, 4.271, 8.778], [2.868, 0.084, 5.875], [5.616, 8.594, 6.369], [9.472, 3.38, 11.129], [0.703, 9.109, 6.293], [6.615, 7.203, 12.05], [2.82, 3.578, 12.114], [4.825, 10.158, 10.107], [10.112, 3.799, 6.444], [4.096, 2.646, 10.007], [3.653, 6.54, 9.397], [1.507, 2.741, 8.048], [5.241, 6.576, 9.858], [8.646, 8.859, 12.252], [4.563, 10.126, 11.725], [2.776, 7.771, 10.038], [1.05, 7.821, 19.6], [1.466, 0.089, 20.229], [8.34, -0.078, 22.364], [6.593, 9.306, 22.077], [6.285, 0.418, 17.974], [4.841, 8.984, 23.889], [6.591, 6.583, 21.885], [6.588, 1.333, 21.878], [8.313, 4.27, 18.018], [8.243, 4.183, 16.149], [9.347, 2.665, 18.578], [3.09, 7.837, 23.466], [-0.293, 5.328, 18.121], [4.744, 8.511, 16.466], [-0.411, 7.838, 23.47], [-0.411, 4.06, 22.08], [3.095, 0.238, 18.101], [3.089, 9.307, 22.075], [6.589, 2.584, 23.464], [4.815, 2.7, 20.196], [6.59, 4.058, 22.078], [3.318, 6.166, 15.062], [6.84, 6.755, 19.746], [1.341, 1.291, 23.833], [1.344, 6.543, 23.842], [6.688, 3.046, 18.574], [4.84, 5.172, 22.369], [-0.103, 0.027, 18.09], [3.193, 7.256, 16.581], [1.567, 8.392, 16.602], [3.088, 4.059, 22.078], [4.836, 6.544, 23.837], [4.839, 1.292, 23.832], [2.989, 5.646, 18.031], [1.094, 3.372, 16.453], [3.086, 6.584, 21.882], [8.53, 7.651, 19.243], [3.088, 1.333, 21.878], [8.336, 1.29, 23.836], [-0.411, 9.308, 22.077], [1.339, -0.078, 22.363], [-0.414, 6.586, 21.887], [3.296, 8.222, 18.691], [6.496, 1.357, 19.716], [6.591, 7.836, 23.468], [1.44, 4.025, 18.166], [1.338, 8.984, 23.89], [-0.414, 1.335, 21.88], [3.088, 2.584, 23.464], [8.341, 8.983, 23.893], [8.337, 6.541, 23.846], [-0.477, 6.508, 19.757], [8.339, 5.174, 22.372], [-0.367, 1.227, 19.652], [-0.412, 2.586, 23.466], [4.842, -0.079, 22.362], [1.338, 5.174, 22.37], [4.899, 9.529, 18.222], [6.48, 5.546, 18.151], [1.391, 5.329, 20.228], [4.779, 0.165, 20.179], [4.971, 4.112, 18.799], [2.876, 6.674, 19.831], [3.105, 1.543, 19.723], [4.839, 3.732, 23.891], [4.73, 5.562, 20.208], [5.77, 8.277, 19.413], [8.291, 0.487, 20.223], [1.31, 2.547, 19.571], [8.339, 3.731, 23.894], [1.491, 9.398, 18.372], [1.338, 3.732, 23.893], [3.082, 1.706, 15.539], [8.365, 5.241, 20.234], [0.094, 5.59, 15.051], [8.692, 1.152, 16.077], [6.285, 6.179, 15.146], [3.388, 3.054, 18.15]]}, "run_times": ["melt and quench of 2 cells with the learned potential PET-MAD, 64 runs (150 atoms): 2,106 to 4,467 s each on 4 vCPUs (AMD EPYC, Intel Xeon).", "r²SCAN relaxation, 127 runs (150 atoms): 109 to 1,030 s each on 16 vCPUs (AMD EPYC, Intel Xeon).", "HSE06 single point, 4 runs (150 atoms): 405 to 669 s each on 16 vCPUs (AMD EPYC, Intel Xeon)."]}